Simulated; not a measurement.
{"formula": "La5Rh2Ag2", "space_group": "Cmce", "property": "electric field gradients and quadrupole couplings", "method": {"name": "r²SCAN", "program": "dft", "known_error": "In our tests on 74 crystals, 83 quadrupole couplings of various elements lay typically 10% from the measured ones, and within 25% four times in five, though small ones can be far off."}, "notes": ["The gradients are for atoms at rest. Vzz is the tensor's principal value of largest size. A coupling is the size of eQVzz/h, for the isotope's tabulated quadrupole moment Q (Stone, IAEA, INDC(NDS)-0833, 2021). A site's number counts its element's sites in the structure's order."], "caution": "Some of these results are doubtful; see the notes after them.", "structure": {"cell": {"a": 16.053, "b": 7.812, "c": 7.94}, "sites": [["La", "4a", 0, 0, 0], ["La", "16g", 0.125, 0.172, 0.3277], ["Rh", "8f", 0, 0.1371, 0.6338], ["Ag", "8d", 0.2135, 0, 0]], "relaxed_in": "r²SCAN", "starting_structure": "a calculated one from the Alexandria database"}, "values": {"sites": {"La1": {"Vzz_1e21_V_per_m2": 1.66, "asymmetry": 0.39, "Vzz_axis": "along a", "isotope": "139La", "quadrupole_coupling_size_MHz": 8.29, "highest_NQR_line_MHz": 1.75}, "La2": {"Vzz_1e21_V_per_m2": -4.76, "asymmetry": 0.27, "Vzz_axis": "at 67° to its shortest bond (to Rh)", "isotope": "139La", "quadrupole_coupling_size_MHz": 23.7, "highest_NQR_line_MHz": 5.04}, "Rh": {"Vzz_1e21_V_per_m2": -3.77, "asymmetry": 0.05}, "Ag": {"Vzz_1e21_V_per_m2": 4.77, "asymmetry": 0.52}}}, "ground_state": {"method": "r²SCAN", "program": "dft", "energy_above_hull_meV_per_atom": 48, "magnetic_order": "none"}, "notes_on_the_results": {"notes": ["At Rh and Ag, a coarser mesh of k-points may change the gradient by up to a quarter, or by 0.04 × 10²¹ V/m² where it is small."]}, "run_times": {"this_property": ["r²SCAN single point with electric field gradients, 2 runs (18 atoms): 17 s (200 k-points) and 36 s (420 k-points) on 16 vCPUs (AMD EPYC)."]}}